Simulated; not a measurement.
{"formula": "Pd4Au3Zn2", "space_group": "C2/m", "property": "orbital make-up of the electronic states", "method": {"name": "r²SCAN, with Löwdin's projections of the states", "program": "our DFT code", "known_error": "In our tests on 61 crystals, our DFT code and VASP agreed within 0.05 eV on a centre and 1 point on a share nine times in ten, but another choice of orbitals often changes a share by 10 to 60% of itself, and typically moves a centre by 0.1 eV, or by 0.3 for an early metal's d and 0.7 for a metal's p."}, "notes": ["Our DFT code projects the states on free atoms' orbitals, made orthogonal by Löwdin's method, and our own script averages over energy, so counts and shares are approximate.", "A shell's centre is the mean energy of the middle 80% of its filled states, over all its element's atoms, and its marks are the means around their 10% and 90% points. Its count includes its share of the bonds, so a formally empty shell has one too.", "In our tests against measurement (in arXiv:1505.05245 and arXiv:2007.11150), r²SCAN put the d states of Zn and Cd 1.6 to 3.2 eV too high.", "Energies are from the Fermi level, and states are counted down to −12 eV, or −17 for Zn 3d. A shell may have gaps between its marks, so its centre is a mean and needn't be a level. Weight in a distant band can pull a mark far out, and the centre too.", "Densities of states are of both spins, and are converged to about 5%, except beside narrow peaks and in dips. Those at the Fermi level are averaged over about 0.1 eV, so beside a steep edge they take in its tail.", "These states are calculated without spin–orbit coupling, which would split Au 5d."], "caution": "Some of these results are doubtful; see the notes after them.", "structure": {"cell": {"a": 8.729, "b": 3.931, "c": 8.443, "beta": 105.99}, "sites": [["Pd", "4i", 0.0064, 0, 0.3281], ["Pd", "4i", 0.3315, 0, 0.1132], ["Au", "2a", 0, 0, 0], ["Au", "4i", 0.3351, 0, 0.442], ["Zn", "4i", 0.3308, 0, 0.7857]], "relaxed_in": "r²SCAN", "starting_structure": "a calculated one from the Alexandria database"}, "values": {"filled_shells": {"Pd 4d": {"electrons_per_atom": 9.5, "centre_eV": -2.55, "lower_mark_eV": -5.1, "upper_mark_eV": -1.0}, "Au 5d": {"electrons_per_atom": 9.7, "centre_eV": -4.49, "lower_mark_eV": -6.1, "upper_mark_eV": -1.9}, "Zn 3d": {"electrons_per_atom": 10.0, "centre_eV": -7.32, "lower_mark_eV": -7.5, "upper_mark_eV": -6.5}}, "states_at_the_fermi_level_per_eV_per_atom": 0.27, "mean_states_per_eV_per_atom_in_ranges_from_the_fermi_level": {"−1.5 to 0 eV": 0.93, "−0.3 to 0 eV": 0.29, "0 to 0.3 eV": 0.31, "0 to 1.5 eV": 0.29}, "shares_at_the_fermi_level_percent": {"Pd 4d": 37, "Au 5d": 10, "the rest": 53}, "states_at_the_fermi_level_per_eV_per_atom_of_its_element": {"Pd 4d": 0.22, "Au 5d": 0.085, "Zn 3d": 0.006}}, "ground_state": {"method": "r²SCAN", "program": "our DFT code", "energy_above_hull_meV_per_atom": 54, "magnetic_order": "none"}, "notes_on_the_results": {"notes": ["Within 1.5 eV of the Fermi level the density of states, per eV and atom and averaged over about 0.1 eV, is highest (1.88) at the lower end of that range. Within 1.5 eV of the Fermi level it is lowest (0.24) at the upper end of that range.", "The rest of the states lies in shells that aren't named, such as most elements' outer s, or in no orbital, as between the atoms. At the Fermi level it is so large that the named shells are a poor description. Most metals' empty p shells aren't projected on, so their neighbours' counts and shares take in part of that weight."]}, "run_times": {"this_property": ["Our DFT code, r²SCAN single point with density of states (9 atoms, 500 k-points, 2,592-point k-mesh for the density of states): 41 s on 16 vCPUs (AMD EPYC)."]}}